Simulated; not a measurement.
{"formula": "HfSiO4", "space_group": "I4_1/amd", "property": "refractive index and optical absorption", "method": {"name": "r²SCAN by independent particles, moved to HSE06's gap, without excitons, local fields, phonons or spin–orbit coupling", "program": "dft", "known_error": "In our tests on 54 crystals with direct gaps over 1.2 eV, it missed the refractive index measured below the gap by 3% on average, while Abbe numbers were about a quarter too high, and absorption near the edge was often only half the measured."}, "notes": ["The onsets share the error of HSE06's gap. In our tests on 19 crystals other than halides to which it gave over 6 eV, HSE06 missed the measured gap, mostly an edge of absorption, by 0.65 eV on average, and was usually too narrow.", "Coordinates of k are in the reciprocal axes of the conventional cell.", "The remaining notes are on the crystal's structure and ground state.", "The gap in r²SCAN is typically 20 to 30% too narrow, by our tests."], "structure": {"origin_choice": 2, "cell": {"a": 6.582, "c": 5.971}, "sites": [["Hf", "4a", 0, 0.75, 0.125], ["Si", "4b", 0, 0.25, 0.375], ["O", "16h", 0, 0.0654, 0.1949]], "relaxed_in": "r²SCAN", "starting_structure": "a measured one from the Crystallography Open Database"}, "values": {"refractive_index_at_long_wavelengths": 1.86, "electronic_permittivity": 3.46, "refractive_index_at_589_nm": 1.88, "refractive_index_at_589_nm_by_polarisation": {"across c": 1.86, "along c": 1.92}, "birefringence_at_long_wavelengths": 0.052, "birefringence_at_589_nm": 0.054, "abbe_number": 62, "onset_of_direct_absorption_at_1_per_μm_eV": 7.63, "onset_above_band_gap_eV": 0.39, "onset_of_direct_absorption_at_10_per_μm_eV": 7.65, "direct_absorption_at_589_nm_per_μm": 0, "efficiency_of_an_ideal_solar_cell_0.5_μm_thick_by_direct_absorption_percent": 0.0}, "measured": ["Measured on HfSiO4 (phase not stated): electronic permittivity 3.8."], "ground_state": {"method": "r²SCAN", "program": "dft", "energy_above_hull_meV_per_atom": 0, "magnetic_order": "none"}, "notes_on_the_results": {"notes": ["Every transition is moved up by 1.28 eV, which makes the least direct gap 7.63 eV, as in HSE06. The band gap in HSE06 is 7.24 eV, and without phonons nothing is absorbed between the two.", "The transition across r²SCAN's least direct gap, at a point near k = (0.3, 0.3, 0.37), is weak: its Kane energy 2|p|²/m is 0.53 eV, as a mean over polarisations (0.78 across c and 0.02 along c). The first transition at that point whose mean Kane energy is 1 eV or more lies 0.19 eV higher. But absorption is strong just above that gap, so the transition across the least direct gap doesn't describe the edge.", "Up to 15 eV, the mean ε₂, smoothed, has peaks of 3.3 at 8.0 eV and 6.5 at 10.2 eV."]}, "run_times": {"this_property": ["HSE06 single point with band energies (12 atoms, 45 k-points, bands at 4 k-points): 18 s on 16 vCPUs (AMD EPYC).", "r²SCAN single point with independent-particle optics, 2 runs (12 atoms, 5×5×5 k-mesh): 9 s (1 k-point for the optics, 33 empty bands) and 93 s (43 empty bands) on 4 vCPUs (AMD EPYC).", "Together these used 12 vCPU-minutes."]}}